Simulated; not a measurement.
{"formula": "K4AgBr6", "space_group": "P4/mnc", "property": "effective masses", "method": {"name": "r²SCAN+rVV10 without spin–orbit coupling or phonons, as the bare bands' conductivity masses, averaged over each edge's carriers at 300 K", "program": "The DFT code and BoltzTraP2 26.3.1", "known_error": "We have no test on magnets, whose masses depend strongly on the functional."}, "notes": ["A carrier's mass is the harmonic mean over directions.", "The distance to the next band is the least at one k-point, among the states within 0.1 eV of the edge.", "The masses are averaged over magnetic domains.", "The moments are held in their order, which a real crystal may have lost at 300 K. Another order, even of nearly the same energy, can halve or double a heavy mass.", "The remaining notes are on the crystal's structure and ground state.", "r²SCAN+rVV10 can choose the wrong magnetic order, or give one to a crystal that really has none."], "caution": "Some of these results are doubtful; see the notes after them.", "values": {"electron_mass_mₑ": 0.67, "electron_masses_by_direction_mₑ": {"in the ab plane": 5.2, "along c": 0.24}, "electron_density_of_states_mass_mₑ": 1.7, "effective_density_of_conduction_states_at_300_K_per_cm3": 5.4e+19, "distance_to_the_next_conduction_band_of_its_spin_eV": 0.0, "hole_mass_mₑ": 0.55, "hole_masses_by_direction_mₑ": {"in the ab plane": 12, "along c": 0.19}, "hole_density_of_states_mass_mₑ": 3.5, "effective_density_of_valence_states_at_300_K_per_cm3": 1.6e+20, "distance_to_the_next_valence_band_of_its_spin_eV": 0.0}, "structure": {"cell": {"a": 8.781, "c": 8.586}, "sites": [["K", "8g", 0.157, 0.657, 0.25], ["Ag", "2a", 0, 0, 0], ["Br", "4e", 0, 0, 0.303], ["Br", "8h", 0.1161, 0.3129, 0]], "relaxed_in": "r²SCAN+rVV10", "starting_structure": "a calculated one from the Alexandria database"}, "ground_state": {"method": "r²SCAN+rVV10", "program": "dft", "energy_above_hull_meV_per_atom": 17, "magnetic_order": "antiferromagnetic"}, "notes_on_the_results": {"notes": ["The gap of these bands, 0.16 eV, is well under HSE06's, 0.83, so a light band's mass is probably too light.", "The magnetic cell is twice as large as the crystal's primitive cell. That folds the bands, so the next band can be the same one, brought from another wavevector.", "The remaining notes are on the crystal's structure and ground state.", "In r²SCAN+rVV10, a gap as narrow as this crystal's is often half the real one, or less."]}, "run_times": {"this_property": ["r²SCAN+rVV10 single point with band energies, 10 runs (44 atoms, 64 k-points, spin-polarised): from 1.7 min (bands at 20 k-points) to 8.5 min (bands at 160 k-points) on 16 vCPUs (Intel Xeon), summing to 56 min.", "BoltzTraP2, band interpolation and Boltzmann transport (44 atoms, 16 bands, 643 irreducible k-points): 7 s on 4 vCPUs (AMD EPYC).", "Together these used 15 vCPU-hours."]}}